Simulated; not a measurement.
{"formula": "BaCrIO6", "space_group": "P312", "property": "electric field gradients and quadrupole couplings", "method": {"name": "r²SCAN", "program": "dft", "known_error": "In our tests on 74 crystals, none a known magnet or with a U, 83 quadrupole couplings lay typically 10% from the measured ones, but small ones can be far off, and in four salts with nearly degenerate d orbitals Fe's Mössbauer splittings were mostly 1.6 to 3 times too large."}, "notes": ["The gradients are for atoms at rest. Vzz is the tensor's principal value of largest size. A coupling is the size of eQVzz/h, for the isotope's tabulated quadrupole moment Q (Stone, IAEA, INDC(NDS)-0833, 2021).", "Spin–orbit coupling is left out, which can move the gradients at and beside I. In our tests it moved some heavy elements' by next to nothing, and Bi's in Bi₂Se₃ by over half.", "The gradients are those of the magnetic state, whose order, uneven filling of the orbitals or slight distortion can give a site a gradient or an asymmetry that the structure's symmetry forbids. Where it makes a site's atoms differ, the largest is given. An NQR line leaves out the hyperfine field of that order, which would split it.", "The remaining notes are on the crystal's structure and ground state.", "r²SCAN can choose the wrong magnetic order, or give one to a crystal that really has none."], "caution": "The crystal's structure or ground state is in some doubt; see the notes after the results.", "structure": {"cell": {"a": 5.171, "c": 5.796}, "sites": [["Ba", "1a", 0, 0, 0], ["Cr", "1d", "1/3", "2/3", 0.5], ["I", "1f", "2/3", "1/3", 0.5], ["O", "6l", 0.3876, 0.0131, 0.6855]], "relaxed_in": "r²SCAN", "starting_structure": "a calculated one from the Alexandria database"}, "values": {"sites": {"Ba": {"Vzz_1e21_V_per_m2": -15.4, "asymmetry": 0.0, "isotope": "137Ba", "quadrupole_coupling_size_MHz": 87.7, "highest_NQR_line_MHz": 43.9}, "Cr": {"Vzz_1e21_V_per_m2": 1.62, "asymmetry": 0.02, "isotope": "53Cr", "quadrupole_coupling_size_MHz": 5.87, "highest_NQR_line_MHz": 2.94}, "I": {"Vzz_1e21_V_per_m2": 2.96, "asymmetry": 0.12, "Vzz_axis": "along c", "isotope": "127I", "quadrupole_coupling_size_MHz": 49.2, "highest_NQR_line_MHz": 14.7}, "O": {"Vzz_1e21_V_per_m2": 13.1, "asymmetry": 0.36, "isotope": "17O", "quadrupole_coupling_size_MHz": 8.13, "highest_NQR_line_MHz": 2.38}}}, "ground_state": {"method": "r²SCAN", "program": "dft", "energy_above_hull_meV_per_atom": 85, "magnetic_order": "antiferromagnetic"}, "notes_on_the_results": {"notes": ["By Löwdin's projections, I's p orbital along the axis of Vzz holds 0.82 electrons, and the two across it 0.83 each on average. These counts move charge from anions to cations, so they compare only between sites with like neighbours, and to about 0.03 electron. In our tests an imbalance of under 0.2 electron followed the gradient poorly.", "The remaining notes are on the crystal's structure and ground state.", "A non-collinear magnetic order, of which none was calculated, is likely to be lower.", "Without a U, the gap in r²SCAN of a compound with moments on an open d shell can be several times too narrow."]}, "run_times": {"this_property": ["r²SCAN single point with electric field gradients (18 atoms, 256 k-points, spin-polarised): 26 s on 16 vCPUs (AMD EPYC).", "r²SCAN single point (18 atoms, 256 k-points, spin-polarised): 88 s on 16 vCPUs (Intel Xeon).", "Together these used 30 vCPU-minutes."]}}